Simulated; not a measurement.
{"formula": "HfSe", "space_group": "P-6m2", "property": "electric field gradients and quadrupole couplings", "method": {"name": "r²SCAN", "program": "dft", "known_error": "In our tests on 74 crystals, 83 quadrupole couplings of various elements lay typically 10% from the measured ones, and within 25% four times in five, though small ones can be far off."}, "notes": ["The gradients are for atoms at rest. Vzz is the tensor's principal value of largest size. A coupling is the size of eQVzz/h, for the isotope's tabulated quadrupole moment Q (Stone, IAEA, INDC(NDS)-0833, 2021).", "Spin–orbit coupling is left out, which can move the gradients at and beside Hf. In our tests it moved some heavy elements' by next to nothing, and Bi's in Bi₂Se₃ by over half."], "caution": "Some of these results are doubtful; see the notes after them.", "values": {"sites": {"Hf": {"Vzz_1e21_V_per_m2": 6.06, "asymmetry": 0.0, "Vzz_axis": "along c", "isotope": "177Hf", "quadrupole_coupling_size_MHz": 494, "highest_NQR_line_MHz": 106}, "Se": {"Vzz_1e21_V_per_m2": 4.25, "asymmetry": 0.0}}}, "structure": {"cell": {"a": 3.515, "c": 3.613}, "sites": [["Hf", "1a", 0, 0, 0], ["Se", "1d", "1/3", "2/3", 0.5]], "relaxed_in": "r²SCAN", "starting_structure": "a calculated one from the Alexandria database"}, "ground_state": {"method": "r²SCAN", "program": "dft", "energy_above_hull_meV_per_atom": 0, "magnetic_order": "none"}, "notes_on_the_results": {"notes": ["At Se, a coarser mesh of k-points may change the gradient by up to a quarter, or by 0.04 × 10²¹ V/m² where it is small.", "The remaining notes are on the crystal's structure and ground state.", "Spin–orbit coupling takes the ground state's density of states at the Fermi level from 0.06 to 0.09 per eV per atom."]}, "run_times": {"this_property": ["r²SCAN single point with electric field gradients, 2 runs (2 atoms): 17 s (23×23×23 k-mesh) and 39 s (31,744 k-points) on 4 vCPUs (AMD EPYC)."]}}